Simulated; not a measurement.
{"formula": "CaAg(SO4)2", "space_group": "P-1", "property": "band gap and magnetic moments under pressure", "method": {"name": "r²SCAN, from cells of slightly less and more volume with the shape and atoms relaxed, at 0 K", "program": "dft", "known_error": "In our tests of r²SCAN on nine mostly stiff crystals without moments, the gap's dE/d ln V was on average 1.0 eV from the measured one and its dE/dP 7 meV per GPa, though a soft crystal's error per GPa can be many times that, and those tests say nothing of a magnet's slopes."}, "notes": ["The remaining notes are on the crystal's structure and ground state.", "r²SCAN can choose the wrong magnetic order, or give one to a crystal that really has none."], "caution": "Some of these results are doubtful; see the notes after them.", "values": {"gap_slope_with_pressure_meV_per_GPa": -19.3, "gap_slope_with_log_volume_eV": 0.35, "least_direct_gap_slope_with_log_volume_eV": 0.21, "log_moment_slope_with_log_volume": 0.43, "hydrostatic_bulk_modulus_GPa": 18.3}, "structure": {"cell": {"a": 5.144, "b": 5.374, "c": 6.623, "alpha": 77.95, "beta": 69.29, "gamma": 68.61}, "sites": [["Ag", "1a", 0, 0, 0], ["Ca", "1g", 0, 0.5, 0.5], ["S", "2i", 0.4022, 0.871, 0.3057], ["O", "2i", 0.2674, 0.2357, 0.7689], ["O", "2i", 0.2905, 0.7503, 0.1799], ["O", "2i", 0.2971, 0.7714, 0.5326], ["O", "2i", 0.3071, 0.162, 0.2645]], "relaxed_in": "r²SCAN", "starting_structure": "a calculated one from the Alexandria database"}, "ground_state": {"method": "r²SCAN", "program": "dft", "energy_above_hull_meV_per_atom": 36, "band_gap_eV": 0.83, "magnetic_order": "antiferromagnetic", "kind_of_order_is_decided_in_this_method": false}, "notes_on_the_results": {"notes": ["With 2% less and more volume (steps of 0.02 in ln V), and the shape and atoms relaxed, in the same magnetic order, the pressure changes by +0.38 and −0.35 GPa, which is a bulk modulus of 18.3 GPa. Each 1% of volume changes a by −0.07%, b by −0.14% and c by 1.14%, and the angles too.", "The r²SCAN gap changes by −9 meV when squeezed and by +5 meV when stretched, so dE/d ln V is 0.35 eV and dE/dP is −19.3 meV per GPa. The two sides differ, so that slope is rough.", "The least direct gap changes by −5 meV when squeezed and by +4 meV when stretched, so its dE/d ln V is 0.21 eV and its dE/dP is −11.3 meV per GPa.", "The integral of the spin density's size, which is 0.08 μB per atom, changes by −0.81% when squeezed and by +0.90% when stretched, so d ln m/d ln V is 0.43.", "A slope of under 1 eV in the volume is within the method's error, so even its sign is unsure.", "The remaining notes are on the crystal's structure and ground state.", "The crystal's relaxation began in space group P-3m1 with 12 atoms in the primitive cell, and didn't keep that symmetry.", "The magnetic order is undecided, since the states that were compared may fill their orbitals differently.", "Against the structure on which the magnetic orders were first compared, the lowest one's relaxation strains the crystal by up to 6.4% and shifts atoms by up to 0.27 Å.", "Without a U, the gap in r²SCAN of a compound with moments on an open d shell can be several times too narrow."]}, "run_times": {"this_property": ["r²SCAN relaxation in a fixed cell, 11 runs (24 atoms, 144 k-points, spin-polarised): from 65 s (1 step) to 3.6 min (5 steps) on 16 vCPUs (Intel Xeon), summing to 23 min.", "r²SCAN single point with band energies, 3 runs (24 atoms, 144 k-points, spin-polarised): from 49 s to 69 s (both of those: bands at 83 k-points) on 16 vCPUs (Intel Xeon), summing to 2.8 min.", "Together these used 6.9 vCPU-hours."]}}